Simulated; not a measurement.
{"formula": "Ba2YInSe5", "space_group": "Cmc2_1", "property": "relaxed structure and ground state", "method": {"name": "r²SCAN+D4", "program": "dft", "in_general": "The crystal is relaxed with density functional theory in a plane-wave PAW code, using r²SCAN+D4, with spin. That is r²SCAN, a meta-GGA functional, with the D4 correction for dispersion forces. DFT starts from a learned potential's guess (PET-MAD or PET-OMat) where that lies near the starting structure, and from the starting structure too where the guess goes far. A few collinear magnetic orders are tried wherever a moment survives, and the relaxation keeps the starting symmetry unless such an order lowers it. All this is at 0 K, for perfectly ordered crystals, without zero-point energy, spin–orbit coupling or a Hubbard U. D4 adds an attraction between pairs of atoms, whose strength goes by their elements, their numbers of neighbours and their estimated charges, and a term for triples. For many elements the pairs' strength can change abruptly with the number of neighbours, which put steps of up to 40 meV per atom in the energies of their measured crystals as we scaled the cells. Such steps turned up with Be, Na, Mg, K, Ca, Cr, Mn, Fe, Co, Ni, Rb, Sr, Tc, Ru, Pd, In, Sn, Cs, Ba, Eu, Re, Os, Tl and Pb, though seldom with some of them. Smaller ones, of up to about 7 meV per atom, also turned up with some of the other elements, most often Mo and W."}, "notes": ["The dispersion term of r²SCAN+D4 can change abruptly with an atom's number of neighbours. As we scaled measured crystals' cells, this put steps of up to 8 meV per atom in the energies of some with In, and of up to 10 meV per atom in the energies of some with Ba. We didn't check this crystal or its elements' references for such a step. One could make its cell and energy wrong."], "values": {"volume_Å3_per_atom": 30.0, "density_g_per_cm3": 5.37, "formation_energy_eV_per_atom": -1.932, "band_gap_eV": 1.62, "least_direct_gap_eV": 1.62, "magnetic_order": "none"}, "structure": {"cell": {"a": 4.275, "b": 18.887, "c": 13.373}, "sites": [["Ba", "4a", 0, 0.1172, 0], ["Ba", "4a", 0, 0.1323, 0.367], ["Y", "4a", 0, 0.2106, 0.6628], ["In", "4a", 0, 0.4474, 0.2448], ["Se", "4a", 0, 0.0502, 0.6318], ["Se", "4a", 0, 0.2909, 0.0231], ["Se", "4a", 0, 0.3128, 0.3114], ["Se", "4a", 0, 0.3561, 0.6807], ["Se", "4a", 0, 0.4952, 0.915]], "relaxed_in": "r²SCAN+D4", "starting_structure": "a measured one from the Crystallography Open Database", "before_relaxation": {"space_group": "Cmc2_1", "cell": {"a": 4.252, "b": 18.74, "c": 13.271}, "sites": [["Ba", "4a", 0, 0.1171, 0], ["Ba", "4a", 0, 0.1325, 0.3682], ["Y", "4a", 0, 0.211, 0.6635], ["In", "4a", 0, 0.4481, 0.2447], ["Se", "4a", 0, 0.0502, 0.6319], ["Se", "4a", 0, 0.291, 0.0235], ["Se", "4a", 0, 0.313, 0.3119], ["Se", "4a", 0, 0.357, 0.6816], ["Se", "4a", 0, 0.4951, 0.9156]]}}, "measured": ["Measured at 153 K: a = 4.252 Å, b = 18.740 Å and c = 13.271 Å (Yin et al., Inorganic Chemistry, 2012; COD 4329518). The relaxed volume is 2.1% larger. In the measured cell, the relaxed fractional coordinates put every atom within 0.02 Å of its measured place."], "notes_on_the_results": {"notes": ["Relaxed Ba₂YInSe₅: space group Cmc2_1, 18 atoms in the primitive cell, 30.00 Å³ per atom, 5.37 g/cm³", "Neighbours: Ba1 and Ba2 have 8 Se at 3.27 to 3.87 Å. Y has 6 Se at 2.76 to 3.06 Å [YSe₆ octahedron, uneven bonds, angles 84 to 98°]. In has 4 Se (1 at 2.52, 2 at 2.62 and 1 at 2.69 Å) [InSe₄, with angles of 96, 102, 109 and 121°]. Se1 has 2 In at 2.62 Å (109° apart), 1 Y at 3.06 Å and 2 Ba at 3.62 and 3.87 Å. Se2 has 2 Y at 2.84 Å (98° apart) and 3 Ba (1 at 3.29 and 2 at 3.32 Å). Se3 has 1 In at 2.69 Å, 2 Y at 2.95 Å and 3 Ba (1 at 3.49 and 2 at 3.56 Å). Se4 has 1 Y at 2.76 Å and 4 Ba (2 at 3.27 and 2 at 3.29 Å). Se5 has 1 In at 2.52 Å and 4 Ba (2 at 3.28 and 2 at 3.34 Å). The shortest Y–In distance is 3.83 Å.", "Formation energy: −1.932 eV per atom, from bcc Ba (space group Im-3m), hcp Y (space group P6_3/mmc, ferromagnetic in r²SCAN+D4, unlike the real metal; the moments lower it by about 40 meV per atom), fcc In (space group Fm-3m, not its usual form) and trigonal Se (space group P3_121).", "Magnetism: no moments survive from a start with parallel spins.", "Band gap (r²SCAN+D4): 1.62 eV, direct, at Γ."]}, "run_times": {"this_calculation": ["r²SCAN+D4 single point, 2 runs (18 atoms): 48 s (80 k-points) and 58 s (20 k-points, spin-polarised) on 4 vCPUs (AMD EPYC).", "r²SCAN+D4 relaxation (18 atoms, 20 k-points, 6 steps): 24 s on 16 vCPUs (AMD EPYC).", "r²SCAN+D4 single point with band energies (18 atoms, 20 k-points, bands at 54 k-points): 34 s on 16 vCPUs (AMD EPYC).", "r²SCAN+D4 single point with band energies (18 atoms, 20 k-points, bands at 5 k-points): 45 s on 4 vCPUs (AMD EPYC).", "Together these used 26 vCPU-minutes."]}}